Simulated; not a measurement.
{"series": "Responses to fields and strains: ZrO2 with n Ba on cation sites and 2n Nb on cation sites, in a cell of 32 formula units, stress-free", "what_changes": "the number n", "about": "These values are gathered from the members' own records, and the series may have further members that aren't given here. A pair of members is compared in the methods that have both. The methods disagree on it if two put it in opposite orders, each by more than any stated margin, and it's otherwise too close to tell if one is within that margin. Signs are counted likewise. A percentage is null where the mean size is within the margin. Agreement between methods doesn't show that they're right.", "quantities": [{"quantity": "the polar phase's mean static permittivity", "methods_and_checks": ["DFT, for one domain at 0 K, from structures that the learned potential PET-MAD proposed. Each functional has its own relaxations. Against measurements, the static permittivity of stress-free cells in r²SCAN+rVV10 had errors of −31 to +145% (8 values) in HfO2 and its alloys and −11 to +27% (6 values) in ZrO2 and its alloys."], "members": [{"member": "n = 0 (Zr32O64)", "r²SCAN+rVV10": 25.0, "r²SCAN": 25.8, "PBEsol": 26.4, "LDA": 24.5, "HSE06": 24.8}, {"member": "n = 1 (Zr29Nb2BaO64)", "r²SCAN+rVV10": 27.3, "r²SCAN": 28.6, "PBEsol": 28.7, "LDA": 26.4, "HSE06": 27.7}, {"member": "n = 2 (Zr26Nb4Ba2O64)", "r²SCAN+rVV10": 28.8, "r²SCAN": 30.6, "PBEsol": 30.3, "LDA": 27.5, "HSE06": 31.0}], "agreement": {"margin": 0.3, "all methods": {"on_each_member's_sign": {"agree": 3, "disagree": 0}, "on_each_pair's_order": {"agree": 3, "disagree": 0}}, "r²SCAN against r²SCAN+rVV10": {"on_each_member's_sign": {"agree": 3, "disagree": 0}, "on_each_pair's_order": {"agree": 3, "disagree": 0}, "mean_difference": 1.3, "mean_absolute_difference_as_percent_of_the_mean_size": 4.8, "mean_absolute_difference_in_changes_between_members_as_percent_of_their_mean_size": 26.3}, "PBEsol against r²SCAN+rVV10": {"on_each_member's_sign": {"agree": 3, "disagree": 0}, "on_each_pair's_order": {"agree": 3, "disagree": 0}, "mean_difference": 1.43, "mean_absolute_difference_as_percent_of_the_mean_size": 5.3, "mean_absolute_difference_in_changes_between_members_as_percent_of_their_mean_size": 2.6}, "LDA against r²SCAN+rVV10": {"on_each_member's_sign": {"agree": 3, "disagree": 0}, "on_each_pair's_order": {"agree": 3, "disagree": 0}, "mean_difference": -0.9, "mean_absolute_difference_as_percent_of_the_mean_size": 3.3, "mean_absolute_difference_in_changes_between_members_as_percent_of_their_mean_size": 21.1}, "HSE06 against r²SCAN+rVV10": {"on_each_member's_sign": {"agree": 3, "disagree": 0}, "on_each_pair's_order": {"agree": 3, "disagree": 0}, "mean_difference": 0.8, "mean_absolute_difference_as_percent_of_the_mean_size": 3.5, "mean_absolute_difference_in_changes_between_members_as_percent_of_their_mean_size": 63.2}}}, {"quantity": "the polar phase's e33, in C/m²", "methods_and_checks": ["DFT, for one domain at 0 K, from structures that the learned potential PET-MAD proposed. Each functional has its own relaxations. Signs are for an axis along the polarisation, as counted from the fluorite structure. This quantity wasn't checked against measurements in HfO2 or ZrO2."], "members": [{"member": "n = 0 (Zr32O64)", "r²SCAN+rVV10": -1.66, "r²SCAN": -1.48, "PBEsol": -1.56, "LDA": -1.78, "HSE06": -1.41}, {"member": "n = 1 (Zr29Nb2BaO64)", "r²SCAN+rVV10": -1.83, "r²SCAN": -1.73, "PBEsol": -1.69, "LDA": -1.9, "HSE06": -1.69}, {"member": "n = 2 (Zr26Nb4Ba2O64)", "r²SCAN+rVV10": -1.6, "r²SCAN": -1.77, "PBEsol": -1.63, "LDA": -1.62, "HSE06": -2.39}], "agreement": {"margin": 0.015, "all methods": {"on_each_member's_sign": {"agree": 3, "disagree": 0}, "on_each_pair's_order": {"agree": 1, "disagree": 2}}, "r²SCAN against r²SCAN+rVV10": {"on_each_member's_sign": {"agree": 3, "disagree": 0}, "on_each_pair's_order": {"agree": 1, "disagree": 2}, "mean_difference": 0.0367, "mean_absolute_difference_as_percent_of_the_mean_size": 8.8, "mean_absolute_difference_in_changes_between_members_as_percent_of_their_mean_size": 152.2}, "PBEsol against r²SCAN+rVV10": {"on_each_member's_sign": {"agree": 3, "disagree": 0}, "on_each_pair's_order": {"agree": 2, "disagree": 1}, "mean_difference": 0.07, "mean_absolute_difference_as_percent_of_the_mean_size": 5.3, "mean_absolute_difference_in_changes_between_members_as_percent_of_their_mean_size": 73.9}, "LDA against r²SCAN+rVV10": {"on_each_member's_sign": {"agree": 3, "disagree": 0}, "on_each_pair's_order": {"agree": 3, "disagree": 0}, "mean_difference": -0.07, "mean_absolute_difference_as_percent_of_the_mean_size": 4.1, "mean_absolute_difference_in_changes_between_members_as_percent_of_their_mean_size": 43.5}, "HSE06 against r²SCAN+rVV10": {"on_each_member's_sign": {"agree": 3, "disagree": 0}, "on_each_pair's_order": {"agree": 1, "disagree": 2}, "mean_difference": -0.133, "mean_absolute_difference_as_percent_of_the_mean_size": 23.2, "mean_absolute_difference_in_changes_between_members_as_percent_of_their_mean_size": 452.2}}}, {"quantity": "the polar phase's d33 with its plane clamped, in pm/V", "methods_and_checks": ["DFT, for one domain at 0 K, from structures that the learned potential PET-MAD proposed. Each functional has its own relaxations. Signs are for an axis along the polarisation, as counted from the fluorite structure. This quantity wasn't checked against measurements in HfO2 or ZrO2."], "members": [{"member": "n = 0 (Zr32O64)", "r²SCAN+rVV10": -4.43, "r²SCAN": -3.9, "PBEsol": -4.29, "LDA": -4.76, "HSE06": -3.56}, {"member": "n = 1 (Zr29Nb2BaO64)", "r²SCAN+rVV10": -5.42, "r²SCAN": -5.05, "PBEsol": -5.14, "LDA": -5.66, "HSE06": -4.73}, {"member": "n = 2 (Zr26Nb4Ba2O64)", "r²SCAN+rVV10": -5.08, "r²SCAN": -5.88, "PBEsol": -5.43, "LDA": -5.05, "HSE06": -8.42}], "agreement": {"margin": 0.05, "all methods": {"on_each_member's_sign": {"agree": 3, "disagree": 0}, "on_each_pair's_order": {"agree": 2, "disagree": 1}}, "r²SCAN against r²SCAN+rVV10": {"on_each_member's_sign": {"agree": 3, "disagree": 0}, "on_each_pair's_order": {"agree": 2, "disagree": 1}, "mean_difference": 0.0333, "mean_absolute_difference_as_percent_of_the_mean_size": 11.4, "mean_absolute_difference_in_changes_between_members_as_percent_of_their_mean_size": 134.3}, "PBEsol against r²SCAN+rVV10": {"on_each_member's_sign": {"agree": 3, "disagree": 0}, "on_each_pair's_order": {"agree": 2, "disagree": 1}, "mean_difference": 0.0233, "mean_absolute_difference_as_percent_of_the_mean_size": 5.2, "mean_absolute_difference_in_changes_between_members_as_percent_of_their_mean_size": 63.6}, "LDA against r²SCAN+rVV10": {"on_each_member's_sign": {"agree": 3, "disagree": 0}, "on_each_pair's_order": {"agree": 3, "disagree": 0}, "mean_difference": -0.18, "mean_absolute_difference_as_percent_of_the_mean_size": 4.0, "mean_absolute_difference_in_changes_between_members_as_percent_of_their_mean_size": 36.4}, "HSE06 against r²SCAN+rVV10": {"on_each_member's_sign": {"agree": 3, "disagree": 0}, "on_each_pair's_order": {"agree": 2, "disagree": 1}, "mean_difference": -0.593, "mean_absolute_difference_as_percent_of_the_mean_size": 32.8, "mean_absolute_difference_in_changes_between_members_as_percent_of_their_mean_size": 425.3}}}, {"quantity": "the tetragonal phase's mean static permittivity", "methods_and_checks": ["DFT, for one domain at 0 K, from structures that the learned potential PET-MAD proposed. Each functional has its own relaxations. Against measurements, the static permittivity of stress-free cells in r²SCAN+rVV10 had errors of −31 to +145% (8 values) in HfO2 and its alloys and −11 to +27% (6 values) in ZrO2 and its alloys."], "members": [{"member": "n = 0 (Zr32O64)", "r²SCAN+rVV10": 48.7, "r²SCAN": 56.8, "PBEsol": 51.5, "LDA": 40.2, "HSE06": 52.3}, {"member": "n = 1 (Zr29Nb2BaO64)", "note": "In r²SCAN+rVV10, r²SCAN, PBEsol and HSE06 the tetragonal cell has distorted with the cell's own period, and only 66 to 79% of the Hf and Zr that could have eight bonds keep them. That can halve its permittivity. The other methods are in a less distorted form. In r²SCAN+rVV10 the tetragonal cell would deform if it were wholly free, so its permittivity is only that of a held cell. The other methods weren't tested for that.", "PBEsol": 43.7, "LDA": 40.5, "HSE06": 43.0}, {"member": "n = 2 (Zr26Nb4Ba2O64)", "note": "In every method the tetragonal cell has distorted with the cell's own period, and only 4 to 35% of the Hf and Zr that could have eight bonds keep them. That can halve its permittivity. In r²SCAN+rVV10 the tetragonal cell would deform if it were wholly free, so its permittivity is only that of a held cell. The other methods weren't tested for that.", "PBEsol": 37.4, "LDA": 33.1, "HSE06": 29.9}]}, {"quantity": "the monoclinic phase's mean static permittivity", "methods_and_checks": ["DFT, for one domain at 0 K, from structures that the learned potential PET-MAD proposed. Each functional has its own relaxations. Against measurements, the static permittivity of stress-free cells in r²SCAN+rVV10 had errors of −31 to +145% (8 values) in HfO2 and its alloys and −11 to +27% (6 values) in ZrO2 and its alloys."], "members": [{"member": "n = 0 (Zr32O64)", "r²SCAN+rVV10": 19.8, "r²SCAN": 20.1, "PBEsol": 20.6, "LDA": 19.5, "HSE06": 19.2}, {"member": "n = 1 (Zr29Nb2BaO64)", "r²SCAN+rVV10": 21.6, "r²SCAN": 22.2, "PBEsol": 22.5, "LDA": 21.0, "HSE06": 21.7}, {"member": "n = 2 (Zr26Nb4Ba2O64)", "note": "In HSE06 the monoclinic cell lies 27% of the way from the pure phase to the tetragonal phase, so its permittivity can be far from an undistorted one's.", "r²SCAN+rVV10": 24.0, "r²SCAN": 23.7, "PBEsol": 24.9, "LDA": 22.4, "HSE06": 23.2}], "agreement": {"margin": 0.2, "all methods": {"on_each_member's_sign": {"agree": 3, "disagree": 0}, "on_each_pair's_order": {"agree": 3, "disagree": 0}}, "r²SCAN against r²SCAN+rVV10": {"on_each_member's_sign": {"agree": 3, "disagree": 0}, "on_each_pair's_order": {"agree": 3, "disagree": 0}, "mean_difference": 0.2, "mean_absolute_difference_as_percent_of_the_mean_size": 1.8, "mean_absolute_difference_in_changes_between_members_as_percent_of_their_mean_size": 21.4}, "PBEsol against r²SCAN+rVV10": {"on_each_member's_sign": {"agree": 3, "disagree": 0}, "on_each_pair's_order": {"agree": 3, "disagree": 0}, "mean_difference": 0.867, "mean_absolute_difference_as_percent_of_the_mean_size": 4.0, "mean_absolute_difference_in_changes_between_members_as_percent_of_their_mean_size": 2.4}, "LDA against r²SCAN+rVV10": {"on_each_member's_sign": {"agree": 3, "disagree": 0}, "on_each_pair's_order": {"agree": 3, "disagree": 0}, "mean_difference": -0.833, "mean_absolute_difference_as_percent_of_the_mean_size": 3.8, "mean_absolute_difference_in_changes_between_members_as_percent_of_their_mean_size": 31.0}, "HSE06 against r²SCAN+rVV10": {"on_each_member's_sign": {"agree": 3, "disagree": 0}, "on_each_pair's_order": {"agree": 3, "disagree": 0}, "mean_difference": -0.433, "mean_absolute_difference_as_percent_of_the_mean_size": 2.3, "mean_absolute_difference_in_changes_between_members_as_percent_of_their_mean_size": 21.4}}}]}